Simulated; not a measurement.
{"material": "amorphous SiO₂/largely crystalline HfO₂ with an oxide layer of 75% Ti and 25% Be", "family": "dipole layers between amorphous silica and largely crystalline hafnia", "design": {"dopant": "Ti", "codopant": "Be", "share": 25}, "added_cations_1e14_per_cm2": {"Be": 1.81, "Ti": 5.44}, "method": "Learned potentials made this structure. NEP89 quenched the two films, and PET-MAD relaxed them, and then, with every mass set to 25 u, melted the middle of the stack at 5000 K, held it at 3200 K for 4.5 ps, cooled it to 1400 K in 9 ps and then to 100 K, and relaxed it. r²SCAN at 500 eV (PAW, Γ point, dipole correction) then relaxed it for up to 12 steps, towards 0.12 eV/Å. Atoms tagged 0 stayed where the potentials put them, and those tagged 2 moved as one body. The undoped stacks' and crystalline oxides' values were calculated beforehand in the DFT code, with the same PAW files. A threshold shift is the vacuum step of a blank, which is the same stack with a layer of HfO₂, less this stack's.", "check_against_measurements": "This method missed its check: for six elements, differences between mean shifts were 0.32 V off, where 0.25 was allowed and predicting no change gives 0.44. That supports a large change's direction, and not its size. The other quantities are unchecked. No measured shift was compared for Be. Measured with Ti alone, in other stacks: about +0.25 V for 1 nm of its oxide (Maeng et al., Applied Physics Letters 96, 082905, 2010).", "limits": "There is no silicon channel, gate metal or fixed charge, and the layer was put at the interface by hand. The potentials have no explicit long-range electrostatics. PET-MAD's energies favour large dipoles more than r²SCAN's do, so it probably exaggerates differences between layers. The slab's free faces can set its gap. The melt's height is fixed by an assumed volume for each oxide, which the added thickness mostly repeats.", "note": "This is one small glass. Its step scatters from glass to glass by 0.6 to 1.2 V, depending on the layer, so only the mean of many is a prediction. A state's shares are as the DFT code divides it among the atoms, and another division would give other shares.", "zero_of_the_shifts": "The blank only adds HfO₂ to HfO₂, which should shift nothing, yet its vacuum step lies 0.26 ± 0.05 V from that of the stack with no layer, for an unknown cause. So the zero of these shifts is unsure by about that much, and those from the blank were mostly more negative than the measured ones. This layer's mean shift is negative from the blank and positive from the stack with no layer, so the calculation doesn't show which way it moves a threshold.", "threshold_shift_of_all_cells_V": {"mean": -0.066, "standard_error": 0.066, "cells": 126, "mean_from_the_stack_with_no_layer": 0.199}, "r2SCAN": {"vacuum_step_hafnia_less_silica_eV": -2.095, "slab_gap_eV": 3.26, "highest_filled_state_shares": {"O": 0.96, "Si": 0.04, "Hf": 0.0, "Ti": 0.0, "Be": 0.0}, "lowest_empty_state_shares": {"O": 0.21, "Si": 0.01, "Hf": 0.02, "Ti": 0.76, "Be": 0.0}, "threshold_shift_V": 0.418, "largest_force_left_eV_per_angstrom": 0.11, "dopants": {"Be": {"effective_coordination_number": 3.15, "oxygen_bond_angstrom": 1.595, "share_of_its_oxygens_on_Si": 0.14, "share_of_its_oxygens_on_Hf": 0.86}, "Ti": {"effective_coordination_number": 4.24, "oxygen_bond_angstrom": 1.873, "share_of_its_oxygens_on_Si": 0.33, "share_of_its_oxygens_on_Hf": 0.48}}, "Si_O_Si_bridges": 43, "oxygens_on_one_Si": 10, "O_O_bonds": 0}, "structure_from_the_learned_potentials": {"cell_angstrom": [10.5, 10.5, 29.0], "elements": "O O O O Si O O Si Si Si O O Si O O O O Si Si O O O O O Si Si O Si O O O O O Si Si Si O Si Si Si Si O O O O O O Si O O O O O O O O O O Si Si Si O O Si O O Si O O O Si O O O Hf O O Hf O O O Hf O O Hf O Hf Hf O O O O Hf Hf Hf O O O Hf Hf O O O O O O O Hf Hf Hf Hf O O Hf Hf O O O O Hf O O Hf Hf O Hf O Hf O O O Hf O O O O O O Hf O O O O O Ti O O Ti O O O O O Be Ti Ti Be O O Ti O Ti O O O O", "tags": "0100101111100111011011101001101010000000011100100110101000010000011011102121121212222122211211122112222222111111122211111211211212121212222212111111111111111111111111", "positions_angstrom": [[6.782, 2.084, 7.716], [10.042, 6.652, 10.519], [2.41, 1.189, 8.514], [6.141, 0.869, 5.477], [3.879, 0.79, 12.509], [6.708, 7.78, 6.745], [5.69, 7.458, 12.525], [0.905, 0.787, 12.466], [9.998, 5.071, 9.952], [3.947, 1.745, 16.346], [4.797, 4.881, 12.475], [4.824, 8.987, 5.598], [7.979, 6.825, 7.163], [7.418, 1.438, 12.655], [4.57, 6.16, 10.267], [2.388, 0.542, 13.135], [10.348, 5.186, 8.398], [2.457, 0.348, 9.941], [8.505, 6.761, 9.908], [9.706, 1.882, 8.119], [1.194, 0.828, 10.848], [5.049, 0.179, 13.435], [8.35, 5.106, 9.914], [5.014, 4.557, 7.914], [7.532, 0.627, 11.26], [10.426, 5.354, 6.783], [1.465, 5.712, 6.331], [0.684, 3.789, 12.393], [2.219, 9.314, 9.486], [2.702, 5.34, 8.609], [0.214, 3.961, 10.83], [10.083, 3.88, 6.226], [0.369, 2.27, 12.863], [9.359, 0.531, 8.953], [7.016, 2.098, 6.104], [4.957, 0.007, 6.205], [5.346, 5.989, 5.655], [6.513, 0.741, 8.573], [1.21, 9.049, 8.237], [5.143, 7.518, 6.265], [9.977, 2.309, 6.572], [7.281, 7.366, 10.668], [10.395, 10.122, 12.981], [10.459, 4.884, 13.326], [9.336, 6.486, 6.288], [7.905, 10.429, 8.592], [2.288, 4.047, 12.376], [2.366, 6.455, 7.482], [0.948, 1.643, 6.238], [7.21, 9.619, 11.759], [6.368, 1.075, 10.166], [7.331, 5.355, 7.352], [8.442, 7.703, 13.047], [8.602, 1.874, 5.764], [3.925, 3.657, 10.259], [1.222, 7.476, 8.027], [6.362, 3.542, 5.703], [3.753, 7.246, 7.128], [2.174, 0.802, 6.918], [4.591, 6.407, 11.921], [5.979, 4.816, 6.633], [10.334, 9.829, 8.512], [5.356, 10.391, 7.802], [4.13, 4.898, 9.23], [1.809, 9.721, 6.889], [3.18, 6.853, 12.645], [3.81, 3.732, 11.902], [3.577, 0.885, 6.097], [9.02, 0.833, 10.55], [4.275, 2.356, 12.536], [7.158, 8.054, 12.109], [8.545, 7.534, 8.483], [7.592, 5.633, 21.697], [0.686, 4.731, 17.76], [2.34, 6.752, 21.994], [2.322, 6.966, 19.805], [5.904, 4.396, 19.49], [9.342, 1.5, 21.995], [9.327, 9.558, 19.561], [7.59, 8.159, 21.505], [7.708, 1.846, 17.922], [4.09, 4.168, 23.094], [4.082, 2.912, 21.51], [5.841, 8.125, 23.456], [2.34, 1.503, 21.995], [7.592, 4.575, 17.643], [5.842, 6.751, 21.988], [4.09, 9.417, 23.091], [2.343, 5.318, 23.523], [7.498, 9.912, 14.859], [7.829, 7.159, 17.871], [0.587, 8.158, 21.507], [7.624, 8.422, 19.4], [1.873, 9.446, 16.418], [4.149, 3.404, 19.44], [5.844, 5.316, 23.517], [0.589, 2.909, 21.512], [7.65, 9.798, 17.654], [6.033, 0.745, 18.092], [5.842, 1.501, 21.993], [9.341, 2.873, 23.465], [2.338, 8.125, 23.463], [5.841, 0.065, 23.52], [2.342, 0.067, 23.521], [4.09, 0.386, 21.701], [7.59, 2.909, 21.509], [7.68, 5.128, 13.902], [9.43, 5.739, 17.915], [7.622, 3.259, 19.403], [0.63, 3.214, 19.293], [3.989, 8.412, 19.423], [2.655, 8.456, 14.904], [2.459, 9.586, 19.947], [0.59, 9.414, 23.092], [7.591, 9.413, 23.09], [9.342, 0.064, 23.522], [5.756, 7.094, 19.654], [0.887, 10.138, 18.25], [5.632, 9.62, 19.216], [9.448, 0.655, 18.198], [9.368, 7.04, 19.842], [7.592, 0.384, 21.703], [2.241, 5.959, 17.899], [6.01, 5.894, 17.795], [9.34, 8.122, 23.46], [0.59, 8.399, 19.442], [2.386, 4.318, 19.466], [7.592, 4.167, 23.09], [5.932, 1.83, 19.858], [9.34, 5.316, 23.519], [4.272, 2.002, 17.977], [0.592, 4.165, 23.096], [2.183, 1.735, 19.815], [5.84, 2.876, 23.461], [3.733, 3.153, 15.681], [0.592, 0.382, 21.702], [0.593, 5.631, 21.703], [2.34, 2.876, 23.467], [9.343, 6.75, 21.99], [4.082, 8.161, 21.507], [9.339, 1.757, 19.894], [4.09, 5.635, 21.702], [9.178, 5.158, 15.871], [0.49, 7.275, 17.745], [9.214, 5.996, 14.195], [4.099, 5.077, 17.822], [0.19, 2.085, 17.747], [9.771, 8.881, 14.216], [5.814, 7.645, 16.576], [5.705, 4.96, 15.926], [2.784, 5.78, 15.702], [3.034, 8.148, 17.655], [5.351, 0.862, 16.133], [1.926, 0.341, 19.264], [7.365, 4.236, 15.481], [7.326, 8.507, 16.201], [4.061, 4.648, 15.977], [9.355, 4.344, 19.472], [2.748, 0.666, 16.309], [6.602, 0.894, 14.221], [7.133, 2.526, 15.065], [2.266, 6.892, 14.238], [3.756, 0.379, 10.915], [10.499, 9.667, 15.706], [8.698, 7.627, 15.452], [0.388, 7.38, 14.093]]}, "structure_after_r2SCAN": {"cell_angstrom": [10.5, 10.5, 29.0], "elements": "O O O O Si O O Si Si Si O O Si O O O O Si Si O O O O O Si Si O Si O O O O O Si Si Si O Si Si Si Si O O O O O O Si O O O O O O O O O O Si Si Si O O Si O O Si O O O Si O O O Hf O O Hf O O O Hf O O Hf O Hf Hf O O O O Hf Hf Hf O O O Hf Hf O O O O O O O Hf Hf Hf Hf O O Hf Hf O O O O Hf O O Hf Hf O Hf O Hf O O O Hf O O O O O O Hf O O O O O Ti O O Ti O O O O O Be Ti Ti Be O O Ti O Ti O O O O", "tags": "0100101111100111011011101001101010000000011100100110101000010000011011102121121212222122211211122112222222111111122211111211211212121212222212111111111111111111111111", "positions_angstrom": [[6.782, 2.084, 7.716], [10.001, 6.658, 10.534], [2.41, 1.189, 8.514], [6.141, 0.869, 5.477], [3.856, 0.863, 12.461], [6.708, 7.78, 6.745], [5.642, 7.55, 12.468], [0.883, 0.904, 12.399], [9.961, 5.088, 9.937], [3.886, 2.035, 16.084], [4.741, 4.989, 12.48], [4.824, 8.987, 5.598], [7.979, 6.825, 7.163], [7.386, 1.604, 12.548], [4.593, 6.184, 10.216], [2.356, 0.652, 13.084], [10.348, 5.186, 8.398], [2.44, 0.371, 9.926], [8.471, 6.78, 9.908], [9.706, 1.882, 8.119], [1.185, 0.93, 10.796], [5.035, 0.215, 13.34], [8.312, 5.127, 9.91], [5.014, 4.557, 7.914], [7.513, 0.718, 11.205], [10.426, 5.354, 6.783], [1.465, 5.712, 6.331], [0.673, 3.858, 12.337], [2.191, 9.33, 9.509], [2.702, 5.34, 8.609], [0.199, 3.969, 10.782], [10.083, 3.88, 6.226], [0.333, 2.359, 12.854], [9.359, 0.531, 8.953], [7.016, 2.098, 6.104], [4.957, 0.007, 6.205], [5.346, 5.989, 5.655], [6.513, 0.741, 8.573], [1.21, 9.049, 8.237], [5.143, 7.518, 6.265], [9.977, 2.309, 6.572], [7.241, 7.437, 10.616], [10.36, 10.23, 12.841], [10.458, 5.007, 13.206], [9.336, 6.486, 6.288], [7.905, 10.429, 8.592], [2.272, 4.098, 12.34], [2.366, 6.455, 7.482], [0.948, 1.643, 6.238], [7.164, 9.723, 11.714], [6.339, 1.137, 10.135], [7.331, 5.355, 7.352], [8.405, 7.831, 12.937], [8.602, 1.874, 5.764], [3.936, 3.679, 10.277], [1.222, 7.476, 8.027], [6.362, 3.542, 5.703], [3.753, 7.246, 7.128], [2.174, 0.802, 6.918], [4.562, 6.488, 11.845], [5.979, 4.816, 6.633], [10.334, 9.829, 8.512], [5.356, 10.391, 7.802], [4.13, 4.898, 9.23], [1.809, 9.721, 6.889], [3.117, 6.985, 12.451], [3.802, 3.799, 11.908], [3.577, 0.885, 6.097], [9.014, 0.878, 10.535], [4.28, 2.426, 12.556], [7.093, 8.159, 12.03], [8.545, 7.534, 8.483], [7.546, 5.965, 21.397], [0.632, 5.024, 17.466], [2.294, 7.084, 21.694], [2.282, 7.283, 19.522], [5.852, 4.705, 19.232], [9.296, 1.833, 21.695], [9.28, 9.871, 19.266], [7.544, 8.491, 21.205], [7.657, 2.13, 17.638], [4.044, 4.5, 22.794], [4.036, 3.244, 21.211], [5.794, 8.457, 23.157], [2.294, 1.835, 21.695], [7.515, 4.856, 17.37], [5.796, 7.083, 21.689], [4.043, 9.75, 22.792], [2.297, 5.65, 23.224], [7.506, 10.136, 14.671], [7.74, 7.425, 17.642], [0.541, 8.491, 21.208], [7.57, 8.736, 19.12], [1.837, 9.719, 16.15], [4.084, 3.723, 19.149], [5.797, 5.649, 23.218], [0.542, 3.241, 21.213], [7.585, 10.077, 17.396], [5.986, 1.046, 17.826], [5.795, 1.833, 21.694], [9.295, 3.206, 23.166], [2.292, 8.457, 23.163], [5.794, 0.397, 23.22], [2.295, 0.399, 23.222], [4.044, 0.718, 21.402], [7.544, 3.241, 21.21], [7.652, 5.295, 13.629], [9.378, 6.038, 17.616], [7.57, 3.562, 19.105], [0.564, 3.508, 18.98], [3.945, 8.724, 19.131], [2.601, 8.71, 14.634], [2.441, 9.916, 19.659], [0.544, 9.746, 22.793], [7.545, 9.745, 22.791], [9.295, 0.396, 23.222], [5.69, 7.404, 19.39], [0.848, 10.447, 17.978], [5.584, 9.935, 18.954], [9.405, 0.946, 17.888], [9.333, 7.367, 19.555], [7.545, 0.716, 21.404], [2.186, 6.238, 17.645], [5.946, 6.167, 17.542], [9.294, 8.454, 23.16], [0.543, 8.711, 19.151], [2.315, 4.634, 19.196], [7.546, 4.499, 22.79], [5.886, 2.146, 19.566], [9.293, 5.648, 23.22], [4.23, 2.308, 17.701], [0.545, 4.498, 22.797], [2.127, 2.048, 19.512], [5.793, 3.208, 23.162], [3.679, 3.439, 15.411], [0.545, 0.714, 21.402], [0.546, 5.963, 21.404], [2.293, 3.208, 23.167], [9.296, 7.082, 21.691], [4.036, 8.493, 21.208], [9.313, 2.075, 19.589], [4.043, 5.967, 21.403], [9.12, 5.341, 15.626], [0.444, 7.562, 17.471], [9.198, 6.152, 13.959], [4.041, 5.332, 17.564], [0.126, 2.385, 17.427], [9.704, 9.05, 14.085], [5.723, 7.935, 16.358], [5.639, 5.26, 15.66], [2.74, 6.052, 15.488], [2.973, 8.448, 17.374], [5.286, 1.141, 15.878], [1.898, 0.648, 18.962], [7.284, 4.478, 15.228], [7.262, 8.745, 15.984], [4.016, 4.926, 15.718], [9.296, 4.663, 19.171], [2.699, 0.948, 16.061], [6.533, 1.085, 14.075], [7.059, 2.765, 14.883], [2.207, 7.122, 14.03], [3.742, 0.44, 10.885], [10.415, 9.896, 15.542], [8.651, 7.813, 15.326], [0.323, 7.544, 13.951]]}, "run_times": ["melt and quench of 2 cells with the learned potential PET-MAD, 64 runs (166 atoms): 2,324 to 5,666 s each on 4 vCPUs (AMD EPYC, Intel Xeon).", "r²SCAN relaxation, 128 runs (166 atoms): 115 to 806 s each on 16 vCPUs (AMD EPYC, Intel Xeon).", "HSE06 single point, 4 runs (166 atoms): 637 to 804 s each on 16 vCPUs (AMD EPYC, Intel Xeon)."]}